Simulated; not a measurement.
{"formula": "La2W2N5H", "space_group": "Amm2", "property": "band gap", "method": {"name": "HSE06, without phonons or spin–orbit coupling, but for the values that name the coupling", "program": "dft", "known_error": "In our tests HSE06 closed several narrow gaps, of up to 0.3 eV, and an optical one of 0.75 eV. A zero can also be false where the real crystal has a lower symmetry."}, "notes": ["The calculation keeps the crystal's symmetry, so it could miss a gap that needs orbitals or charges to order, or atoms to pair."], "structure": {"cell": {"a": 4.018, "b": 7.737, "c": 8.029}, "sites": [["La", "2a", 0, 0, 0], ["La", "2a", 0, 0, 0.4844], ["W", "4e", 0.5, 0.2546, 0.7424], ["N", "2b", 0.5, 0, 0.262], ["N", "4d", 0, 0.2302, 0.7386], ["N", "4e", 0.5, 0.2242, 0.9874], ["H", "2b", 0.5, 0, 0.6888]], "relaxed_in": "r²SCAN", "starting_structure": "a calculated one, made by putting other elements into a structure from the Materials Project or the Crystallography Open Database and relaxing it with the learned potential PET-OMat"}, "values": {"band_gap_eV": 0.0, "band_gap_with_spin_orbit_eV": 0.0}, "ground_state": {"method": "r²SCAN", "program": "dft", "energy_above_hull_meV_per_atom": 0, "band_gap_eV": 0.0, "band_gap_with_spin_orbit_eV": 0.0, "magnetic_order": "none"}, "notes_on_the_results": {"notes": ["When HSE06 is made self-consistent with spin–orbit coupling, there is still no gap."]}, "run_times": {"this_property": ["HSE06 single point with band energies (10 atoms, 128 k-points, bands at 5 k-points): 1.8 min on 16 vCPUs (AMD EPYC).", "HSE06 single point (10 atoms, 128 k-points): 24 s on 16 vCPUs (AMD EPYC).", "r²SCAN+SOC single point with band energies (10 atoms, 200 k-points, with a search for the band edges over many further k-points): 64 s on 16 vCPUs (Intel Xeon).", "HSE06+SOC single point with band energies (10 atoms, 128 k-points, bands at 4 k-points): 1.9 min on 16 vCPUs (AMD EPYC).", "Together these used 83 vCPU-minutes."]}}